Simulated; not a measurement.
{"formula": "AgMo3O6(PO4)2", "space_group": "P2_1/m", "property": "surface energy and band edges", "of": {"face": "(1 0 1)", "termination": "O (out of O3P), with Mo at 1.66 Å, O (out of OP) at 1.75 Å, 2 O (out of 3 O) at 1.88 Å, O at 2.28 Å, O (out of 3 O) at 2.38 Å, P (out of OP) at 2.54 Å, O at 2.99 Å, MoO2 at 3.40 Å, AgMo at 3.64 Å, O at 3.92 Å, O at 4.04 Å, O2P (out of O3P) at 4.30 Å and O at 4.49 Å beneath it as cut"}, "method": {"name": "r²SCAN+U (U = 2.7 eV on Mo) on a slab", "program": "dft"}, "notes": ["Those differ slightly, which adds to the error of any difference between the runs, and can by itself fail a check.", "The cut isn't flat, but goes round some atoms.", "The cut breaks 6.1 Ag–O (2.60 to 2.72 Å) and 2.0 Mo–O (2.03 Å) bonds per nm², besides 4.0 Ag–O (3.00 Å) contacts, for the two new faces together.", "In the slab, the orbitals that have a U started from the crystal's own filling. The free atoms were slightly shaken. The outer ions' other fillings weren't searched, and one may lie lower.", "The slab is bare and stoichiometric. A learned potential (PET-OMat) chose its cut and starting positions, from which r²SCAN+U relaxed it, with its middle held.", "The remaining notes are on the crystal's structure and ground state.", "The gap in r²SCAN+U may be too narrow, but a U on Mo or W can also open a gap in a crystal that is really a metal.", "r²SCAN+U can choose the wrong magnetic order, or give one to a crystal that really has none.", "A U can give moments to a compound with one d electron that really has none, as it does the metal SrVO₃, and VO₂, whose ions really pair."], "caution": "Some of these results are doubtful; see the notes after them.", "values": {"surface_energy_J_per_m2": null, "ionisation_energy_eV": null, "electron_affinity_eV": null}, "structure": {"cell": {"a": 8.147, "b": 6.404, "c": 10.541, "beta": 110.93}, "sites": [["Ag", "2e", -0.016, 0.25, 0.2333], ["Mo", "2e", 0.3292, 0.25, 0.8765], ["Mo", "2e", 0.7485, 0.25, 0.5059], ["Mo", "2e", 0.7647, 0.25, 0.8289], ["P", "2e", 0.3435, 0.25, 0.5607], ["P", "2e", 0.3775, 0.25, 0.1999], ["O", "2e", 0.2747, 0.25, 0.6782], ["O", "2e", 0.4452, 0.25, 0.0814], ["O", "2e", 0.5332, 0.25, 0.3329], ["O", "2e", 0.5443, 0.25, 0.6139], ["O", "2e", 0.5696, 0.25, 0.8836], ["O", "2e", 0.8736, 0.25, 0.7022], ["O", "2e", 0.9026, 0.25, 0.4345], ["O", "2e", 0.9369, 0.25, 0.9756], ["O", "4f", 0.2079, 0.0307, 0.8709], ["O", "4f", 0.2581, 0.06, 0.1906], ["O", "4f", 0.2693, 0.0594, 0.4706]], "relaxed_in": "r²SCAN+U (U = 2.7 eV on Mo)", "starting_structure": "a measured one from the Crystallography Open Database", "slab": {"atoms": 80, "thickness_A": 10.4, "surface_cell": {"a": 6.4, "b": 15.45, "gamma": 90.0}}}, "ground_state": {"method": "r²SCAN+U", "program": "dft", "energy_above_hull_meV_per_atom": 4, "magnetic_order": "ferromagnetic", "kind_of_order_is_decided_in_this_method": false}, "notes_on_the_results": {"notes": ["More than 3.5 Å below the face, neighbouring atoms move 0.6 Å against each other as the slab relaxes, so it may no longer be a piece of this crystal. So its figures are unreliable, and none is given as a value.", "The remaining notes are on the crystal's structure and ground state.", "The magnetic order is undecided, since the lowest states are too close to rank with confidence.", "The gap depends on the order: in r²SCAN+U and on the same k-points, another state, with opposed spins and no net moment, has a gap that is 0.16 eV wider."], "on_the_method": {"known_error": "None applies, since it gives no value."}}, "run_times": {"this_property": ["The learned potential PET-OMat, first guess at the structure, which DFT may not use (40 atoms): 21 s on 4 vCPUs (AMD EPYC).", "The learned potential PET-OMat, screening and relaxations of candidate slabs, 4 runs: from 5.3 min (at most 96 atoms, 1 face) to 20 min (at most 200 atoms, 7 faces) on 16 vCPUs (AMD EPYC), summing to 40 min.", "r²SCAN+U relaxation in a fixed cell, 10 runs (spin-polarised): from 78 s (40 atoms, 32 k-points, 7 steps) to 6.8 min (120 atoms, 6 k-points, cell with vacuum, 9 steps) on 16 vCPUs (AMD EPYC), summing to 34 min.", "r²SCAN+U single point, 13 runs (spin-polarised): from 24 s (40 atoms, 32 k-points) to 3.6 min (120 atoms, 8 k-points, cell with vacuum) on 16 vCPUs (AMD EPYC), summing to 18 min.", "r²SCAN+U single point with band energies, 4 runs (spin-polarised): from 13 s (40 atoms, 18 k-points, bands at 1 k-point) to 6.7 min (120 atoms, 8 k-points, bands at 17 k-points, cell with vacuum) on 16 vCPUs (AMD EPYC), summing to 18 min.", "HSE06 single point with band energies (40 atoms, 18 k-points, bands at 3 k-points, spin-polarised): 77 s on 32 vCPUs (AMD EPYC).", "PBEsol+U single point, 2 runs (40 atoms, 9 k-points, spin-polarised): 16 to 17 s each on 4 vCPUs (AMD EPYC).", "PBEsol+U search for the lowest filling of the orbitals (40 atoms, 9 k-points, spin-polarised, light settings): 85 s on 4 vCPUs (AMD EPYC).", "HSE06 single point with band energies (40 atoms, 18 k-points, bands at 3 k-points, spin-polarised): 6.2 min on 32 vCPUs (AMD EPYC).", "HSE06 single point, 3 runs (80 atoms, 4 k-points, spin-polarised, cell with vacuum): 49 to 78 min each on 32 vCPUs (AMD EPYC), summing to 3.0 h.", "Together these used 129 vCPU-hours.", "These runs were for 4 cuts of its faces together."]}}